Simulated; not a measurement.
{"formula": "Li2CuF6", "space_group": "Pnnm", "property": "relaxed structure and formation energy", "method": {"name": "r²SCAN", "program": "dft", "known_error": "On oxides and halides in our tests, it missed measured formation enthalpies by 0.07 eV per atom and volumes by 1% on average. Its competing phases and elements may have used any of our builds. Put on one zero, their energies agreed within 0.13 meV per atom in nine of ten, but about one magnetic run in fifty ended in another state."}, "notes": ["The hull is built from a list of measured and predicted phases of these elements, in the same method. Most of those were relaxed by a learned potential and then loosely by DFT, which in a few left the potential's cell as it was.", "In our tests the cohesive energies of 22 transition metals missed by 0.4 eV per atom on average, and a compound carries its elements' errors in proportion.", "A label such as F1 counts that element's sites, in the structure's order.", "The formation energy is relative to bcc Li, fcc Cu and F₂ molecules.", "Its gap is called direct or indirect in the zone of the magnetic cell, which is twice as large as the crystal's primitive cell and folds its bands.", "r²SCAN can choose the wrong magnetic order, or give one to a crystal that really has none."], "caution": "Some of these results are doubtful; see the notes after them.", "values": {"formation_energy_eV_per_atom": -2.157, "energy_above_hull_meV_per_atom": 24, "cohesive_energy_eV_per_atom": 3.53, "band_gap_eV": 0.59, "gap_is_direct": false, "least_direct_gap_eV": 0.61, "density_g_per_cm3": 3.31, "volume_Å3_per_atom": 10.66, "magnetic_order": "antiferromagnetic", "kind_of_order_is_decided_in_this_method": false, "net_moment_μB_per_formula_unit": 0.0, "dimensions_of_bonding": 3, "is_polar": false, "nearest_neighbours_Å": {"Cu–F": 1.75, "Li–F": 1.92}, "neighbours": {"Li": "6 F (2 at 1.92, 2 at 1.96 and 2 at 2.24 Å) [LiF₆ octahedron, uneven bonds, angles 72 to 109°]", "Cu": "6 F (2 at 1.75 and 4 at 1.86 Å) [CuF₆ octahedron]", "F1": "1 Cu at 1.75 Å and 2 Li at 2.24 Å", "F2": "1 Cu at 1.86 Å and 2 Li at 1.92 and 1.96 Å"}, "shortest_distances_of_other_pairs_Å": {"Li–Cu": 2.99, "Li–Li": 3.46}, "lowest_mixture_of_other_formulas": [{"formula": "Li3CuF6", "space_group": "R3", "share_of_atoms": 0.556, "formation_energy_eV_per_atom": -2.603, "structure_is_from": "our own calculations"}, {"formula": "LiCuF4", "space_group": "P2_1/c", "share_of_atoms": 0.333, "formation_energy_eV_per_atom": -2.191, "structure_is_from": "the Materials Project"}, {"formula": "F2", "space_group": "C2/c", "share_of_atoms": 0.111, "formation_energy_eV_per_atom": -0.048, "structure_is_from": "the Materials Project"}], "energy_above_that_mixture_meV_per_atom": 24}, "structure": {"cell": {"a": 4.703, "b": 4.889, "c": 8.344}, "sites": [["Li", "4e", 0, 0, 0.2073], ["Cu", "2c", 0, 0.5, 0], ["F", "4g", 0.2117, 0.2059, 0], ["F", "8h", 0.2166, 0.6671, 0.1582]], "relaxed_in": "r²SCAN", "before_relaxation": {"source": "a calculated one from the Alexandria database", "space_group": "P2_1/c", "cell": {"a": 5.018, "b": 4.852, "c": 9.687, "beta": 119.63}, "sites": [["Li", "4e", 0.2997, 0.0073, 0.7942], ["Cu", "2a", 0, 0, 0], ["F", "4e", 0.007, 0.7106, 0.3405], ["F", "4e", 0.2931, 0.207, 0.9981], ["F", "4e", 0.3263, 0.719, 0.6601]]}}, "notes_on_the_results": {"notes": ["DFT reaches this structure both by itself and after a learned potential has taken the relaxation's first steps. No distortion of lower symmetry was looked for, except any that an order of spins or orbitals brings, so the crystal may be unstable against one.", "The lowest orders that were compared lie within 1 meV per magnetic atom of each other, so in this method the crystal would order only below about 10 K, if at all, unless other pairs of spins couple more strongly.", "The crystal's relaxation began in space group P2_1/c with 18 atoms in the primitive cell, and ended within 0.03 Å of the higher symmetry of space group Pnnm.", "Through its 6 F, Li shares edges with 1 Li and 2 Cu, and corners with 4 Li (Li–F–Li 126°) and 2 Cu. Through its 6 F, Cu shares edges with 4 Li, and corners with 4 Li.", "Another structure of this formula, one from Alexandria in space group P2_1/c, is level with the crystal, and has nearly the same volume.", "The magnetic order is undecided, since the lowest states are too close to rank with confidence.", "Without a U, the gap in r²SCAN of a compound with moments on an open d shell can be several times too narrow."]}, "run_times": {"relaxation_and_ground_state": ["The learned potential PET-MAD, first guess at the structure, which DFT may not use (18 atoms): 14 s on 4 vCPUs (Intel Xeon).", "r²SCAN single point, 4 runs (18 atoms): from 11 s (64 k-points, light settings) to 22 s (48 k-points, spin-polarised) on 4 vCPUs, summing to 64 s.", "r²SCAN single point, 7 runs (spin-polarised): from 7 s (18 atoms, 64 k-points, light settings) to 16 s (18 atoms, 256 k-points) on 16 vCPUs, summing to 86 s.", "r²SCAN relaxation, 6 runs (spin-polarised): from 13 s (18 atoms, 48 k-points, 7 steps) to 56 s (36 atoms, 45 k-points, 11 steps) on 16 vCPUs (AMD EPYC), summing to 2.5 min.", "r²SCAN single point with band energies, 2 runs (36 atoms, 96 k-points, spin-polarised): 29 s (bands at 14 k-points) and 60 s (bands at 148 k-points) on 16 vCPUs (AMD EPYC).", "Together these used 92 vCPU-minutes."]}}